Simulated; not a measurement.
{"formula": "ZnGa2Te2S2", "space_group": "P1", "property": "effective masses", "method": {"name": "r²SCAN+rVV10 without spin–orbit coupling or phonons, as the bare bands' conductivity masses, averaged over each edge's carriers at 300 K", "program": "The DFT code and BoltzTraP2 26.3.1", "known_error": "In our tests against HSE06 with spin–orbit coupling, r²SCAN's mean masses were 8% off for the electrons of 12 semiconductors and 13% off for the holes of nine, which were mostly too light."}, "notes": ["A carrier's mass is the harmonic mean over directions.", "The distance to the next band is the least at one k-point, among the states within 0.1 eV of the edge.", "Spin–orbit coupling on its heavy atoms can change the masses markedly.", "Coordinates of k are in the reciprocal axes of the conventional cell.", "The remaining notes are on the crystal's structure and ground state.", "The gap in r²SCAN+rVV10 is typically 20 to 30% too narrow, by our tests."], "structure": {"cell": {"a": 5.531, "b": 5.727, "c": 6.741, "alpha": 113.03, "beta": 113.61, "gamma": 90.2}, "sites": [["Zn", "1a", 0, 0, 0], ["Ga", "1a", 0.2795, 0.7742, 0.4919], ["Ga", "1a", 0.4944, 0.5486, 0.9857], ["Te", "1a", 0.092, 0.1563, 0.7146], ["Te", "1a", 0.864, 0.3994, 0.2704], ["S", "1a", 0.3802, 0.8897, 0.2371], ["S", "1a", 0.6279, 0.6567, 0.7453]], "relaxed_in": "r²SCAN+rVV10", "starting_structure": "a calculated one from the Open Quantum Materials Database"}, "values": {"electron_mass_mₑ": 0.24, "electron_masses_by_direction_mₑ": {"at 15° from [01−1]": 0.18, "at 18° from a": 0.24, "at 10° from [111]": 0.35}, "electron_density_of_states_mass_mₑ": 0.3, "effective_density_of_conduction_states_at_300_K_per_cm3": 4e+18, "conduction_bottom_at": "Γ", "distance_to_the_next_conduction_band_eV": 0.4, "hole_mass_mₑ": 0.6, "hole_masses_by_direction_mₑ": {"at 20° from [01−1]": 0.24, "at 2° from a": 1.5, "at 17° from the normal to the ac plane": 7.2}, "hole_density_of_states_mass_mₑ": 1.9, "effective_density_of_valence_states_at_300_K_per_cm3": 6.8e+19, "valence_top_at": "near k = (0, 0.15, 0.07)", "distance_to_the_next_valence_band_eV": 0.25}, "ground_state": {"method": "r²SCAN+rVV10", "program": "dft", "energy_above_hull_meV_per_atom": 38, "magnetic_order": "none"}, "notes_on_the_results": {"notes": ["The valence band comes within 0.02 eV of its top at Γ too."]}, "run_times": {"this_property": ["r²SCAN+rVV10 single point with band energies, 5 runs (7 atoms, 4×4×4 k-mesh): from 10 s (bands at 263 k-points) to 19 s (bands at 320 k-points) on 16 vCPUs (AMD EPYC), summing to 74 s.", "r²SCAN+rVV10 single point with band energies (7 atoms, 4×4×4 k-mesh, bands at 1 k-point): 12 s on 4 vCPUs (AMD EPYC).", "BoltzTraP2, band interpolation and Boltzmann transport (7 atoms, 5 bands, 683 irreducible k-points): 20 s on 4 vCPUs (AMD EPYC).", "Together these used 22 vCPU-minutes."]}}